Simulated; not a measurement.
{"formula": "CoV3S8", "space_group": "P6_3mc", "property": "orbital make-up of the electronic states", "method": {"name": "r²SCAN, with Löwdin's projections of the states", "program": "our DFT code", "known_error": "In our tests on 61 crystals, our DFT code and VASP agreed within 0.05 eV on a centre and 1 point on a share nine times in ten, but another choice of orbitals often changes a share by 10 to 60% of itself, and typically moves a centre by 0.1 eV, or by 0.3 for an early metal's d and 0.7 for a metal's p."}, "notes": ["Our DFT code projects the states on free atoms' orbitals, made orthogonal by Löwdin's method, and our own script averages over energy, so counts and shares are approximate.", "A shell's centre is the mean energy of the middle 80% of its filled states, over all its element's atoms, and its marks are the means around their 10% and 90% points. Its count includes its share of the bonds, so a formally empty shell has one too.", "Energies are from the Fermi level, and states are counted down to −12 eV, or −17 for V 3d and S 3p. A shell may have gaps between its marks, so its centre is a mean and needn't be a level. Weight in a distant band can pull a mark far out, and the centre too.", "Densities of states are of both spins, and are converged to about 5%, except beside narrow peaks and in dips. Those at the Fermi level are averaged over about 0.1 eV, so beside a steep edge they take in its tail.", "The rest of the states lies in shells that aren't named, such as most elements' outer s, or in no orbital, as between the atoms. Most metals' empty p shells aren't projected on, so their neighbours' counts and shares take in part of that weight.", "The remaining notes are on the crystal's structure and ground state.", "Without a U, r²SCAN can turn an insulating sulfide or selenide with moments into a metal, as r²SCAN did GaV₄S₈ in our tests, though most such metals had no gap in HSE06 either.", "r²SCAN can give a metal moments that are too large, or that the real one lacks, and can choose the wrong order."], "caution": "The crystal's structure or ground state is in some doubt; see the notes after the results.", "values": {"filled_shells": {"Co 3d": {"electrons_per_atom": 7.6, "centre_eV": -2.12, "lower_mark_eV": -4.6, "upper_mark_eV": -0.8}, "V 3d": {"electrons_per_atom": 3.7, "centre_eV": -2.81, "lower_mark_eV": -6.8, "upper_mark_eV": -0.6}, "S 3p": {"electrons_per_atom": 4.4, "centre_eV": -3.44, "lower_mark_eV": -5.5, "upper_mark_eV": -1.1}}, "states_at_the_fermi_level_per_eV_per_atom": 0.42, "mean_states_per_eV_per_atom_in_ranges_from_the_fermi_level": {"−1.5 to 0 eV": 0.68, "−0.3 to 0 eV": 0.29, "0 to 0.3 eV": 0.28, "0 to 1.5 eV": 0.68}, "shares_at_the_fermi_level_percent": {"V 3d": 52, "S 3p": 40, "Co 3d": 5, "the rest": 3}, "states_at_the_fermi_level_per_eV_per_atom_of_its_element": {"Co 3d": 0.24, "V 3d": 0.87, "S 3p": 0.25}}, "structure": {"cell": {"a": 6.613, "c": 10.984}, "sites": [["Co", "2b", "1/3", "2/3", 0], ["V", "6c", 0.1595, 0.8405, 0.2702], ["S", "2a", 0, 0, 0.1373], ["S", "2b", "1/3", "2/3", 0.3912], ["S", "6c", 0.1731, 0.8269, 0.8824], ["S", "6c", 0.4823, 0.5177, 0.1315]], "relaxed_in": "r²SCAN", "starting_structure": "a calculated one from the Alexandria database"}, "ground_state": {"method": "r²SCAN", "program": "our DFT code", "energy_above_hull_meV_per_atom": 93, "magnetic_order": "ferromagnetic", "kind_of_order_is_decided_in_this_method": false}, "notes_on_the_results": {"notes": ["Within 1.5 eV of the Fermi level the density of states, per eV and atom and averaged over about 0.1 eV, is highest (1.16) at −1.15 eV. Within 1.5 eV of the Fermi level it is lowest (0.16) at +0.25 eV.", "The remaining notes are on the crystal's structure and ground state.", "The magnetic order is undecided, since the lowest states are too close to rank with confidence."]}, "run_times": {"this_property": ["Our DFT code, r²SCAN single point with density of states (24 atoms, 144 k-points, 864-point k-mesh for the density of states, spin-polarised): 4.0 min on 16 vCPUs (Intel Xeon)."]}}